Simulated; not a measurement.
{"formula": "ReBr5", "space_group": "P-1", "property": "plasma frequency and Fermi velocity", "method": {"name": "r²SCAN+rVV10", "program": "The DFT code and BoltzTraP2 26.3.1", "known_error": "In our tests on 28 metals, its plasma frequencies missed the measured ones by 13% in the median and were mostly too high, most of all in the magnets Fe and FeSn, at 1.7 and 2.6 times the measured."}, "notes": ["BoltzTraP2 interpolated the bands from 2509 irreducible k-points. The sums over the Fermi surface are at 300 K, without spin–orbit coupling. The plasma frequency is Drude's, unscreened. All electrons are taken to have one mean free path λ, which isn't calculated. Correlations that make electrons heavier are left out.", "These are the figures of the magnetic order that is given, and can change much with that order.", "The remaining notes are on the crystal's structure and ground state.", "The crystal's molecules are separate and have unpaired electrons, so the run could miss a gap that needs those to stay on their own molecules, or the molecules to distort or pair up.", "Without a U, r²SCAN+rVV10 can turn an insulating oxide or halide with moments into a metal.", "The magnetic orders were compared without spin–orbit coupling, which is strong on Re, and can change which is lowest.", "r²SCAN+rVV10 can give a metal moments that are too large, or that the real one lacks, and can choose the wrong order."], "values": {"plasma_frequency_eV": 0.94, "rms_fermi_velocity_1e5_m_per_s": 1.38, "resistivity_times_mean_free_path_1e-16_ohm_m2": 83.7, "lowest_plasma_frequency_eV": 0.78, "highest_plasma_frequency_eV": 1.08, "resistivity_times_mean_free_path_along_best_axis_1e-16_ohm_m2": 68.3, "resistivity_times_mean_free_path_along_worst_axis_1e-16_ohm_m2": 117, "spin_polarisation_of_current_percent": 100}, "structure": {"cell": {"a": 6.351, "b": 6.876, "c": 9.361, "alpha": 109, "beta": 90.3, "gamma": 116.39}, "sites": [["Re", "2i", 0.1009, 0.2103, 0.2159], ["Br", "2i", 0.0739, 0.8141, 0.5596], ["Br", "2i", 0.1276, 0.6173, 0.8506], ["Br", "2i", 0.2526, 0.1955, 0.9538], ["Br", "2i", 0.3133, 0.0013, 0.244], ["Br", "2i", 0.4458, 0.5845, 0.3421]], "relaxed_in": "r²SCAN+rVV10", "starting_structure": "a calculated one from the Open Quantum Materials Database"}, "ground_state": {"method": "r²SCAN+rVV10", "program": "dft", "energy_above_hull_meV_per_atom": 0, "magnetic_order": "ferromagnetic"}, "notes_on_the_results": {"notes": ["The plasma frequency is 1.08 eV at 13° from [1−10], 0.93 at 6° from c and 0.78 at 20° from the normal to the bc plane, with a root mean square of 0.94.", "The resistivity times λ is 68.3 × 10⁻¹⁶ Ω m² at 23° from [1−1−1], 79.1 at 18° from c and 117 at 17° from the normal to the bc plane, with a harmonic mean of 83.7.", "The mean plasma frequency is 0.94 eV for the majority spin and 0.00 eV for the minority spin, which add in squares. In these sums the two spins have 0.50 and 0.00 states per eV and atom. With one relaxation time, the current's spin polarisation is 100%, in favour of the majority spin."]}, "run_times": {"this_property": ["r²SCAN+rVV10 single point with band energies, 11 runs (12 atoms, 320 k-points, spin-polarised): from 22 s (bands at 114 k-points) to 80 s (bands at 628 k-points) on 16 vCPUs, summing to 8.3 min.", "BoltzTraP2, band interpolation and Boltzmann transport, 4 runs (12 atoms, 6 bands): from 3 s (114 irreducible k-points) to 40 s (2,509 irreducible k-points) on 4 vCPUs (AMD EPYC), summing to 52 s.", "Together these used 2.3 vCPU-hours."]}}